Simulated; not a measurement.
{"formula": "Cs2CeNp2S6", "space_group": "C2/m", "property": "refractive index and optical absorption", "method": {"name": "r²SCAN+rVV10 by independent particles, moved to HSE06's gap, without excitons, local fields, phonons or spin–orbit coupling", "program": "dft", "known_error": "We have no test on magnets, and in our tests on 54 other crystals with direct gaps over 1.2 eV, it missed the refractive index measured below the gap by 3% on average."}, "notes": ["Spin–orbit coupling, which is left out, splits a partly filled f shell, and may change the gap and this spectrum markedly.", "The onsets share the error of HSE06's gap. We have no test on such magnets, and in our tests on four magnetic dioxides of actinides HSE06 missed the measured gap by 0.3 eV on average.", "The remaining notes are on the crystal's structure and ground state.", "r²SCAN leaves the 4f electron of trivalent Ce at the Fermi level, which can make an insulator a metal. A partly filled 4f shell has several states in r²SCAN, and a calculation can end in one that is up to 0.1 eV per atom above the lowest.", "A partly filled 5f shell has several states in r²SCAN, and a calculation can end in one that is up to 0.1 eV per atom above the lowest, with another gap and another ranking of the magnetic orders.", "The ground state's moments on neptunium are the spins alone, without the orbital moments that spin–orbit coupling brings. The real moments on neptunium, and their order, may be quite different, or they may vanish.", "r²SCAN puts the filled 5f levels of neptunium too high and the empty ones too low, so the real gap may be much wider than r²SCAN's.", "r²SCAN+rVV10 can choose the wrong magnetic order, or give one to a crystal that really has none."], "caution": "The crystal's structure or ground state is in some doubt; see the notes after the results.", "values": {"refractive_index_at_long_wavelengths": 2.21, "electronic_permittivity": 4.88, "refractive_index_at_589_nm": 2.7, "refractive_index_at_589_nm_by_polarisation": {"perpendicular to the ab plane": 2.06, "at 31° from a": 2.56, "at 31° from b": 3.33}, "birefringence_at_long_wavelengths": 0.375, "birefringence_at_589_nm": 1.275, "abbe_number": null, "onset_of_direct_absorption_at_1_per_μm_eV": 1.73, "onset_above_band_gap_eV": 0.0, "onset_of_direct_absorption_at_10_per_μm_eV": 2.18, "direct_absorption_at_589_nm_per_μm": 1.2, "efficiency_of_an_ideal_solar_cell_0.5_μm_thick_by_direct_absorption_percent": 22.5}, "structure": {"cell": {"a": 7.142, "b": 12.408, "c": 8.459, "beta": 106.03}, "sites": [["Cs", "4g", 0, 0.1648, 0], ["Ce", "2c", 0, 0, 0.5], ["Np", "4h", 0, 0.3341, 0.5], ["S", "4i", 0.2834, 0, 0.3202], ["S", "8j", 0.2288, 0.1724, 0.6791]], "relaxed_in": "r²SCAN+rVV10", "starting_structure": "a calculated one from the Alexandria database"}, "ground_state": {"method": "r²SCAN+rVV10", "program": "dft", "energy_above_hull_meV_per_atom": 6, "magnetic_order": "antiferromagnetic"}, "notes_on_the_results": {"notes": ["Every transition is moved up by 1.53 eV, which makes the least direct gap 1.73 eV, as in HSE06. That is also its band gap.", "The transition across r²SCAN+rVV10's least direct gap is forbidden or nearly so: its Kane energy 2|p|²/m is under 0.01 eV. No transition at that point up to 3.0 eV higher has a mean Kane energy of 1 eV.", "Some polarisation reaches 1 per μm at 1.73 eV, and at 3.20 eV all of them do, a spread of 1.47 eV. The first polarisation lies at 38° from b and the last perpendicular to the ab plane, 85° apart. In between, the strongest absorption falls back to 0.00 per μm, at 1.94 eV.", "Up to 9 eV, the mean ε₂, smoothed by 0.1 eV, has peaks of 3.4 at 2.3 eV, 1.9 at 3.3 eV, 2.1 at 4.3 eV and 4.8 at 6.2 eV.", "Light of 589 nm lies above the direct gap, so the index there is the real part of a complex one, which we haven't tested and which can change fast with the wavelength. The mean index doesn't rise from 656 nm to 486, where it is 2.17 and 1.89, so it has no Abbe number.", "Sunlight (AM1.5G) offers 21.7 mA/cm² above the band gap of 1.73 eV, of which a film 500 nm thick on a mirror, with no reflection at its front, absorbs 17.1. With only the radiative loss of a perfect absorber with that gap, a film's efficiency would be 22.5%. That is as uncertain as the absorption near the edge.", "The shift exceeds the gap that it corrects, so the strength of the absorption near the edge is uncertain. Where that absorption is strong, the index is uncertain too, even at long wavelengths. In a magnet one shift for all transitions is crude, and those within an ion's own shell, which colour many such crystals, are missing. Its magnetic order, with its orbitals, has less symmetry than the given structure, and so adds to any difference between polarisations. Domains, or warmth, would average that part out. With Np, spin–orbit coupling could lower the edge by anything from almost nothing to about 1.2 eV, and no value from this spectrum is corrected for that. If p, d or f levels of Np form a band edge, spin–orbit coupling mixes them, which can brighten a weak or forbidden transition, though not one that parity forbids, and can shrink the spread between polarisations. r²SCAN+rVV10 misplaces the f levels of Ce and Np, so the transitions from or to them are unreliable.", "The remaining notes are on the crystal's structure and ground state.", "In its magnetic order, a distortion shifts atoms by up to 0.06 Å, which is averaged out in the structure that is given."]}, "run_times": {"this_property": ["HSE06 single point with band energies, with its SCF unconverged, 2 runs (22 atoms, 12 k-points, bands at 7 k-points, spin-polarised): 2.4 to 3.7 min each on 32 vCPUs (Intel Xeon).", "PBEsol+U single point, with its SCF unconverged (22 atoms, 4 k-points, spin-polarised): 7.2 min on 4 vCPUs (Intel Xeon).", "PBEsol+U single point, 2 runs (22 atoms, 4 k-points, spin-polarised): 69 s to 15 min each on 4 vCPUs (Intel Xeon).", "PBEsol+U search for the lowest filling of the orbitals (22 atoms, 4 k-points, spin-polarised, light settings): 5.9 min on 4 vCPUs (Intel Xeon).", "HSE06 single point with band energies (22 atoms, 12 k-points, bands at 7 k-points, spin-polarised): 29 min on 32 vCPUs (Intel Xeon).", "r²SCAN+rVV10 single point with independent-particle optics, with its SCF unconverged (22 atoms, 72 k-points, 196 empty bands, spin-polarised): 19 min on 16 vCPUs (Intel Xeon).", "r²SCAN+rVV10 single point with independent-particle optics (22 atoms, 72 k-points, 196 empty bands, k·p interpolation between the k-points, spin-polarised): 81 min on 32 vCPUs (Intel Xeon).", "r²SCAN+rVV10 single point with independent-particle optics (22 atoms, 72 k-points, 1 k-point for the optics, 101 empty bands, spin-polarised): 44 min on 16 vCPUs (Intel Xeon).", "Together these used 81 vCPU-hours."]}}